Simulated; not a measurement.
{"formula": "V2O4F", "space_group": "Cc", "property": "piezoelectric response", "method": {"name": "r²SCAN+U (U = 1 eV on V), from the Berry phases and stresses of strained cells, the Born charges and the vibrations at Γ, at 0 K, with those charges from Berry phases, and with the electronic permittivity in HSE06, in its magnetic order and averaged over that order's domains", "program": "dft", "known_error": "In our tests of r²SCAN on three crystals like wurtzite, d₃₃ was 2 to 20% from the measured one, and a soft crystal's coefficients, or those whose electrons' and atoms' parts largely cancel, can be much further off; none of those tests was on a magnet."}, "notes": ["Perturbation theory here doesn't take r²SCAN with spin, so the electronic permittivity, on which k² and g rest in part, is HSE06's. In our tests HSE06's electronic permittivity was 5% below the measured one in MnO, and 7 to 25% below PBEsol+U's in four oxides.", "The coefficients are the independent ones of one structural domain, in Voigt's notation, with x along a and y in the plane of a and b. e is for a held strain, and d for a free crystal. Both change sign in the inverted crystal.", "The remaining notes are on the crystal's structure and ground state.", "r²SCAN+U can choose the wrong magnetic order, or give one to a crystal that really has none.", "A U can give moments to a compound with one d electron that really has none, as it does the metal SrVO₃, and VO₂, whose ions really pair."], "caution": "Some of these results are doubtful; see the notes after them.", "values": {"largest_longitudinal_e_C_per_m2": null, "largest_longitudinal_d_pC_per_N": null, "largest_shear_d_pC_per_N": null, "size_of_hydrostatic_d_pC_per_N": null, "largest_longitudinal_g_mV_m_per_N": null, "largest_thickness_coupling_k2_percent": null, "largest_shear_thickness_coupling_k2_percent": null, "largest_clamped_film_e31f_C_per_m2": null, "largest_harvesting_figure_GPa": null, "e_C_per_m2": null, "d_pC_per_N": null}, "structure": {"cell": {"a": 6.966, "b": 8.7, "c": 7.202, "beta": 114.46}, "sites": [["V", "4a", 0, 0.0245, 0], ["V", "4a", 0.004, 0.3373, 0.728], ["O", "4a", 0.0051, 0.0544, 0.2252], ["O", "4a", 0.2085, 0.4473, 0.8687], ["O", "4a", 0.3005, 0.0581, 0.0699], ["O", "4a", 0.4285, 0.2789, 0.3713], ["F", "4a", 0.0853, 0.2072, 0.5765]], "relaxed_in": "r²SCAN+U (U = 1 eV on V)", "starting_structure": "a calculated one from the Alexandria database"}, "ground_state": {"method": "r²SCAN+U", "program": "dft", "energy_above_hull_meV_per_atom": 61, "magnetic_order": "antiferromagnetic"}, "notes_on_the_results": {"notes": ["Those differ slightly, which adds to the error of any difference between the runs, and can by itself fail a check.", "The numbers that follow are only as calculated, and are too unsure to count as results. A small error in the forces would change the coefficients e by more than a quarter, mostly through the vibration at 6 cm⁻¹. That vibration's kinetic energy is 65% O, 19% V and 16% F.", "Piezoelectric stress coefficients, with x along a and y in the plane of a and b: e₁₁ = −0.01, e₁₂ = 0.13, e₁₃ = −0.47, e₁₅ = 0.36, e₂₄ = −0.82, e₂₆ = −1.33, e₃₁ = −0.03, e₃₂ = −0.17, e₃₃ = 1.26 and e₃₅ = −0.81 C/m².", "Elastic constants, with the atoms free and no field: C₁₁ = 50.0, C₁₂ = 51.0, C₁₃ = 30.1, C₂₂ = 87.0, C₂₃ = 41.5, C₃₃ = 112, C₄₄ = 4.4, C₅₅ = 43.7, C₆₆ = 13.9, C₁₅ = 15.5, C₂₅ = 18.1, C₃₅ = 13.7 and C₄₆ = −2.9 GPa.", "The longitudinal e is largest in size along c, which is (x, y, z) = (−0.41, 0.00, 0.91), at +1.77 C/m². Of that, −0.11 comes from the electrons with the atoms held, and +1.88 from the atoms' shifts, to which the vibration at 804 cm⁻¹ (76% O and 23% V, by kinetic energy) gives +1.71.", "A plate's most nearly longitudinal thickness vibration has a coupling k² of up to 30.5%, with the plate's normal along (x, y, z) = (−0.57, 0.00, 0.82). Along it, the stiffness against stretching is 81 GPa. A shear thickness vibration's k² is too unsure to count as a result, since a small error in the forces would change it by more than a quarter.", "A clamped film's transverse coefficient e₃₁,f is too unsure to count as a result, since a small error in the forces would change it by more than a quarter.", "The strain coefficients d are too unsure to count one by one, since together they would change by more than a quarter with C₁₁, C₂₂, … C₆₆ each 1 GPa stiffer and the vibrations stiffer by their likely error. Most of that change comes from the vibrations, the lowest of which is at 6 cm⁻¹. So stiffened, the largest longitudinal d would be 23.1 pC/N, a plate's largest voltage coefficient g would be 191 mV m/N and the largest shear coefficient would be 25.1 pC/N. The hydrostatic coefficient, which is the polarisation that an equal pressure on all sides gives, is less sensitive, and is 13.7 pC/N in size.", "Those oversensitive figures came out as follows: the shear k² 47.3%, e₃₁,f 3.23 C/m², e₃₁,f²/ε 29.3 GPa, the largest longitudinal d 126.5 pC/N, a plate's largest g 314.3 mV m/N and the largest shear coefficient 325.7 pC/N.", "The lowest vibration at Γ, at 6 cm⁻¹, is too near zero to tell whether the crystal would distort.", "For comparison, the crystal was relaxed again and calculated wholly in PBEsol, with a U of 2.4 eV on V. Its volume there is 1.5% smaller, and its space group is P1. Its gap on the k-mesh is then 1.24 eV. That gives a largest longitudinal e of 2.20 C/m² and d of 26.9 pC/N. That relaxation, and any run in PBEsol with phonons or Berry phases, count in this record's times, but not in its values."]}, "run_times": {"this_property": ["r²SCAN+U finite-difference Γ-point phonons with their ground state (28 atoms, 72 k-points, spin-polarised): 40 min on 16 vCPUs (AMD EPYC).", "r²SCAN+U single point with Berry-phase polarisation, 98 runs (28 atoms, spin-polarised): from 28 s (90 k-points) to 2.9 min (140 k-points) on 16 vCPUs, summing to 2.3 h.", "HSE06 single point (28 atoms, 24 k-points, spin-polarised): 15 min on 16 vCPUs (AMD EPYC).", "HSE06 DFPT permittivity and Born charges with their ground state (28 atoms, 24 k-points, spin-polarised): 69 min on 32 vCPUs (AMD EPYC).", "r²SCAN+U finite-difference Γ-point phonons with their ground state (28 atoms, 280 k-points, spin-polarised): 16 h on 16 vCPUs (AMD EPYC).", "PBEsol+U single point, 3 runs (28 atoms, spin-polarised): from 9 s (24 k-points) to 58 s (120 k-points) on 16 vCPUs (AMD EPYC), summing to 77 s.", "PBEsol+U search for the lowest filling of the orbitals (28 atoms, 8 k-points, spin-polarised, light settings): 23 s on 4 vCPUs (AMD EPYC).", "PBEsol+U relaxation (28 atoms, 24 k-points, spin-polarised, 15 steps): 36 s on 16 vCPUs (AMD EPYC).", "PBEsol+U single point with band energies, 3 runs (28 atoms, 120 k-points, spin-polarised): from 45 s (bands at 15 k-points) to 96 s (bands at 111 k-points) on 16 vCPUs (AMD EPYC), summing to 3.2 min.", "PBEsol+U DFPT Γ-point phonons, permittivity and Born charges with their ground state (28 atoms, 72 k-points, further k-points of its own for the field's response, spin-polarised): 18 min on 16 vCPUs (AMD EPYC).", "PBEsol+U single point with Berry-phase polarisation, 13 runs (28 atoms, 90 k-points, spin-polarised): 35 s to 2.2 min each on 16 vCPUs, summing to 14 min.", "Together these used 360 vCPU-hours."]}}